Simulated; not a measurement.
{"formula": "Sr4CaF10", "space_group": "I4/m", "property": "lattice thermal conductivity", "of": {"temperature_K": 600}, "method": {"name": "the phonons' Boltzmann equation with three-phonon, four-phonon and isotope scattering, and wave-like tunnelling between branches, on forces from r²SCAN", "program": "The DFT code, phono3py 4.13 and FourPhonon 1.3, with our own scripts for the force constants", "known_error": "In our test of r²SCAN near 300 K on 7 crystals with such strongly damped phonons, it was typically a factor of 1.4 from the measured value, and mostly too low."}, "notes": ["Sr and Ca are ordered here on sites with like surroundings, over which a real sample may mix them at random. The conductivity is the ordered model's. Scattering by disorder is left out, so the disordered alloy's may be several times lower, above all where it mixes unlike masses.", "The conductivity is a mean over directions, for the perfect lattice as it is at 0 K, whether or not that survives to this temperature.", "The force constants were fitted to the forces in 92 randomly displaced supercells, with Born charges found by perturbation theory with r²SCAN.", "The strongest bonds set the cubic forces' share, which says little of a loosely held atom.", "The carriers' medians are weighted by the heat that each mode carries, and that of the free path needn't be the product of the other two. These medians follow whichever modes still carry the heat, so more scattering can raise them.", "Branches are counted from the lowest at each wavevector.", "The phonons' mesh has 450 wavevectors, and a listed mode's share of the heat is that of all its equivalent wavevectors together. The modes nearest Γ also stand for the longer waves that the mesh misses, so their shares, and those of the lowest frequencies, depend on the mesh.", "Tunnelling between branches is in the conductivity, and is left out of the shares of the heat and of the medians.", "An element's sites are numbered in the order in which the structure lists them.", "Wavevectors q are in the reciprocal axes of the conventional cell.", "The remaining notes are on the crystal's structure and ground state.", "The gap of a halide in r²SCAN is typically 25 to 35% too narrow, by our tests."], "caution": "Some of these results are doubtful; see the notes after them.", "values": {"conductivity_W_per_m_K": 2.6, "conductivity_by_axis_W_per_m_K": {"a": 2.6, "b": 2.6, "c": 2.7}, "isotopically_pure_conductivity_W_per_m_K": 2.6, "conductivity_in_100_nm_grains_W_per_m_K": 2.2, "conductivity_by_axis_within_one_100_nm_grain_W_per_m_K": {"a": 2.2, "b": 2.2, "c": 2.3}, "frequency_below_which_heat_is_carried_in_100_nm_grains_cm-1": {"50%": 72, "90%": 221}, "percent_of_heat_by_the_lowest_three_branches_in_100_nm_grains": 69, "lattice_thermal_diffusivity_mm2_per_s": 1.0, "isochoric_heat_capacity_MJ_per_m3_K": 2.58, "heat_carriers": {"median_free_path_nm": 12, "median_speed_km_per_s": 2.8, "median_lifetime_ps": 3.6, "percent_of_heat_capacity_that_carries_half_the_heat": 0.91}, "frequency_below_which_heat_is_carried_cm-1": {"50%": 62, "90%": 203}, "percent_of_heat_by_frequency_cm-1": {"0 to 50": 35, "50 to 100": 40, "100 to 150": 11, "150 to 200": 4, "200 to 250": 5, "250 to 300": 4, "over 300": 1}, "percent_of_heat_by_branch": {"1": 17, "2": 29, "3": 28, "4": 3, "5": 2, "6": 2, "7 to 45": 19}, "modes_that_carry_the_most_heat": [{"branch": 3, "at": "q = (1/5, 0, 0)", "equivalent_wavevectors": 4, "frequency_cm-1": 41, "speed_km_per_s": 5.5, "lifetime_ps": 13, "percent_of_heat": 6.1}, {"branch": 2, "at": "q = (1/5, 0, 1/9)", "equivalent_wavevectors": 8, "frequency_cm-1": 31, "speed_km_per_s": 3.1, "lifetime_ps": 24, "percent_of_heat": 5.7}, {"branch": 3, "at": "q = (1/5, 0, 1/9)", "equivalent_wavevectors": 8, "frequency_cm-1": 53, "speed_km_per_s": 5.3, "lifetime_ps": 5.3, "percent_of_heat": 3.6}, {"branch": 3, "at": "q = (0, 0, 1/9)", "equivalent_wavevectors": 2, "frequency_cm-1": 37, "speed_km_per_s": 5.6, "lifetime_ps": 17, "percent_of_heat": 3.4}, {"branch": 2, "at": "q = (1/5, 0, 0)", "equivalent_wavevectors": 4, "frequency_cm-1": 21, "speed_km_per_s": 3.0, "lifetime_ps": 17, "percent_of_heat": 2.4}, {"branch": 3, "at": "q = (1/5, 1/5, 0)", "equivalent_wavevectors": 4, "frequency_cm-1": 57, "speed_km_per_s": 5.3, "lifetime_ps": 6.6, "percent_of_heat": 2.4}, {"branch": 2, "at": "q = (1/5, 1/5, 1/9)", "equivalent_wavevectors": 8, "frequency_cm-1": 38, "speed_km_per_s": 3.0, "lifetime_ps": 12, "percent_of_heat": 2.4}, {"branch": 3, "at": "q = (1/5, 1/5, 1/9)", "equivalent_wavevectors": 8, "frequency_cm-1": 66, "speed_km_per_s": 5.2, "lifetime_ps": 3.2, "percent_of_heat": 1.9}], "heat_capacity_weighted_anharmonic_linewidth_percent_of_frequency": 6.5, "cubic_forces_at_classical_thermal_displacements_percent_of_harmonic": 30, "four_phonon_percent_of_heat_carrying_phonons_scattering": 13, "tunnelling_percent_of_conductivity": 24}, "structure": {"cell": {"a": 9.046, "c": 5.725}, "sites": [["Sr", "8h", 0.2021, 0.3993, 0], ["Ca", "2a", 0, 0, 0], ["F", "4d", 0, 0.5, 0.25], ["F", "16i", 0.0975, 0.194, 0.2422]], "relaxed_in": "r²SCAN", "starting_structure": "a calculated one from the Alexandria database"}, "ground_state": {"method": "r²SCAN", "program": "dft", "energy_above_hull_meV_per_atom": 8, "magnetic_order": "none"}, "notes_on_the_results": {"notes": ["The conductivity would be 13% higher without four-phonon scattering, and unchanged in the relaxation-time approximation.", "Our own correction for the longest sound waves, which phono3py's mesh samples poorly, gives 11% of the conductivity.", "The grains' walls are taken to scatter every phonon. The conductivity in grains includes 0.63 W/(m K) of tunnelling, which was calculated again with the walls' scattering added to the modes' widths. The values by axis within one grain include tunnelling.", "Tunnelling isn't calculated again for the mean values without four-phonon scattering and with one isotope of each element, but is held at 0.62 W/(m K).", "By the fitted force constants, the lowest optical mode at Γ is 123 cm⁻¹, moving the atoms mostly perpendicular to c, with 93% of its kinetic energy on Sr; and the lowest mode of the waves that double the cell, at q = (1/2, 1/2, 0), is 70 cm⁻¹, moving the atoms mostly along c, with 69% of its kinetic energy on Sr and 31% on F (22% on F2). A mode can be low because its atoms are heavy, so these shares needn't show which atom is held most loosely.", "At 600 K its phonons are strongly damped. Heat then also shifts their frequencies, which is left out, and can change the value by a third or more.", "A separate calculation of its harmonic spectrum, by frozen waves, found no imaginary mode at its own wavevectors."]}, "run_times": {"this_property": ["Drawing of randomly displaced supercells: 2 s on 4 vCPUs (AMD EPYC).", "r²SCAN single point, 34 runs: from 19 s (60 atoms, 4 k-points) to 28 s (45 atoms, 2×2×2 k-mesh) on 4 vCPUs (AMD EPYC), summing to 13 min.", "r²SCAN single point, 62 runs: from 9 s (75 atoms, 4 k-points) to 20 s (75 atoms, 2×2×2 k-mesh) on 16 vCPUs (AMD EPYC), summing to 12 min.", "r²SCAN DFPT permittivity and Born charges with their ground state (15 atoms, 45 k-points, further k-points of its own for the field's response): 11 s on 16 vCPUs (AMD EPYC).", "phono3py and FourPhonon, phonon Boltzmann transport with three-phonon scattering and randomly sampled four-phonon processes, after a fit of force constants to given forces (15 atoms, 450 three-phonon q-points): 4.6 min on 16 vCPUs (Intel Xeon).", "Together these used 5.4 vCPU-hours."]}}